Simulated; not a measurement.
{"formula": "AgGa(SeO4)2", "space_group": "C2/m", "property": "lattice thermal conductivity", "of": {"temperature_K": 300}, "method": {"name": "the phonons' Boltzmann equation with three-phonon, four-phonon and isotope scattering, and wave-like tunnelling between branches, on forces from r²SCAN", "program": "The DFT code, and phono3py 4.13, with our own scripts for the force constants, the four-phonon rates and the isotopes' scattering", "known_error": "In our test of r²SCAN near 300 K on 7 crystals with such strongly damped phonons, it was typically a factor of 1.4 from the measured value, and mostly too low. Our first tests had four-phonon rates from the quartic constants alone. With this record's method, on r²SCAN's or r²SCAN+rVV10's forces from the DFT code, 68 crystals' conductivities near 300 K lay a median of 12% above their measured values, and missed them by a factor of 1.3 on average. Most of those have no molecular ion."}, "notes": ["The crystal is taken as perfectly ordered, and any mixing of its elements on one kind of site, as in a solid solution, would usually lower the conductivity, and greatly if their masses differ widely.", "The conductivity is a mean over directions, for the perfect lattice as it is at 0 K, whether or not that survives to this temperature.", "The force constants were fitted to the forces in 118 randomly displaced supercells, with Born charges found by perturbation theory with r²SCAN.", "The strongest bonds set the cubic forces' share, which says little of a loosely held atom.", "The carriers' medians are weighted by the heat that each mode carries, and that of the free path needn't be the product of the other two. These medians follow whichever modes still carry the heat, so more scattering can raise them.", "The carriers' speed along a direction is only its part that way, and the figures that name no direction are of the mean.", "Branches are counted from the lowest at each wavevector.", "The phonons' mesh has 630 wavevectors, and a listed mode's share of the heat is that of all its equivalent wavevectors together. The modes nearest Γ also stand for the longer waves that the mesh misses, so their shares, and those of the lowest frequencies, depend on the mesh. The four-phonon rates are sampled at random, so the lifetime and share of a mode that is scattered mostly that way can be far off.", "Tunnelling between branches is in the conductivity, and is left out of the shares of the heat and of the medians.", "An element's sites are numbered in the order in which the structure lists them.", "Wavevectors q are in the reciprocal axes of the conventional cell.", "The remaining notes are on the crystal's structure and ground state.", "r²SCAN puts Cu's and Ag's filled d levels too high, so such a compound's gap is typically 0.8 to 1.5 eV too narrow, and can close."], "caution": "Some of these results are doubtful; see the notes after them.", "values": {"conductivity_W_per_m_K": 1.3, "conductivity_by_axis_W_per_m_K": {"a": 0.95, "b": 2.3, "c": 0.72}, "principal_conductivities_W_per_m_K": [0.64, 1.0, 2.3], "isotopically_pure_conductivity_W_per_m_K": 1.3, "conductivity_in_100_nm_grains_W_per_m_K": 1.3, "conductivity_by_axis_within_one_100_nm_grain_W_per_m_K": {"a": 0.91, "b": 2.2, "c": 0.69}, "frequency_below_which_heat_is_carried_in_100_nm_grains_cm-1": {"50%": 104, "90%": 343}, "percent_of_heat_by_the_lowest_three_branches_in_100_nm_grains": 33, "lattice_thermal_diffusivity_mm2_per_s": 0.57, "isochoric_heat_capacity_MJ_per_m3_K": 2.31, "heat_carriers": {"median_free_path_nm": 1.9, "median_speed_km_per_s": 1.9, "median_lifetime_ps": 0.86, "percent_of_heat_capacity_that_carries_half_the_heat": 6.8}, "heat_carriers_along_the_best_direction": {"median_speed_km_per_s": 1.9, "median_lifetime_ps": 0.81, "percent_of_heat_capacity_that_carries_half_the_heat": 4.0}, "heat_carriers_along_the_worst_direction": {"median_speed_km_per_s": 0.97, "median_lifetime_ps": 0.98, "percent_of_heat_capacity_that_carries_half_the_heat": 2.6}, "frequency_below_which_heat_is_carried_cm-1": {"50%": 99, "90%": 334}, "percent_of_heat_by_frequency_cm-1": {"0 to 50": 29, "50 to 100": 21, "100 to 150": 15, "150 to 200": 13, "200 to 250": 7, "250 to 300": 3, "300 to 350": 2, "350 to 400": 3, "400 to 450": 1, "450 to 500": 1, "over 500": 5}, "percent_of_heat_by_branch": {"1": 11, "2": 15, "3": 10, "4": 6, "5": 7, "6": 5, "7 to 36": 46}, "modes_that_carry_the_most_heat": [{"branch": 2, "at": "q = (0, 1/9, 0)", "equivalent_wavevectors": 2, "frequency_cm-1": 20, "speed_km_per_s": 2.9, "lifetime_ps": 18, "percent_of_heat": 2.2}, {"branch": 2, "at": "q = (0, 1/9, 1/7)", "equivalent_wavevectors": 4, "frequency_cm-1": 25, "speed_km_per_s": 2.4, "lifetime_ps": 11, "percent_of_heat": 1.6}, {"branch": 1, "at": "q = (0, 1/9, 0)", "equivalent_wavevectors": 2, "frequency_cm-1": 17, "speed_km_per_s": 2.5, "lifetime_ps": 17, "percent_of_heat": 1.6}, {"branch": 3, "at": "q = (0, 0, 1/7)", "equivalent_wavevectors": 2, "frequency_cm-1": 25, "speed_km_per_s": 4.0, "lifetime_ps": 6.3, "percent_of_heat": 1.4}, {"branch": 2, "at": "q = (1/5, 0, 0)", "equivalent_wavevectors": 2, "frequency_cm-1": 22, "speed_km_per_s": 2.3, "lifetime_ps": 10, "percent_of_heat": 1.1}, {"branch": 1, "at": "q = (0, 1/9, 1/7)", "equivalent_wavevectors": 4, "frequency_cm-1": 20, "speed_km_per_s": 2.3, "lifetime_ps": 7.8, "percent_of_heat": 1.0}, {"branch": 3, "at": "q = (1/5, 0, 0)", "equivalent_wavevectors": 2, "frequency_cm-1": 35, "speed_km_per_s": 4.2, "lifetime_ps": 3.0, "percent_of_heat": 1.0}, {"branch": 2, "at": "q = (0, 0, 1/7)", "equivalent_wavevectors": 2, "frequency_cm-1": 16, "speed_km_per_s": 2.5, "lifetime_ps": 11, "percent_of_heat": 1.0}], "heat_capacity_weighted_anharmonic_linewidth_percent_of_frequency": 5.0, "cubic_forces_at_classical_thermal_displacements_percent_of_harmonic": 16, "four_phonon_percent_of_heat_carrying_phonons_scattering": 18, "tunnelling_percent_of_conductivity": 24}, "structure": {"cell": {"a": 8.141, "b": 5.401, "c": 7.264, "beta": 87.43}, "sites": [["Ag", "2a", 0, 0, 0], ["Ga", "2c", 0, 0, 0.5], ["Se", "4i", 0.365, 0, 0.2829], ["O", "4i", 0.2361, 0, 0.4649], ["O", "4i", 0.2873, 0, 0.083], ["O", "8j", 0.0144, 0.2518, 0.699]], "relaxed_in": "r²SCAN", "starting_structure": "a calculated one, made by putting other elements into a structure from the Materials Project or the Crystallography Open Database and relaxing it with the learned potential PET-OMat"}, "ground_state": {"method": "r²SCAN", "program": "dft", "energy_above_hull_meV_per_atom": 0, "magnetic_order": "none"}, "notes_on_the_results": {"notes": ["The isotopes' scattering is by Tamura's formula, with each atom's density of modes from our own sum over 27,777 wavevectors, in place of phono3py's widths.", "The four-phonon rates are our own sum of the golden rule. Beside the quartic constants, their amplitude has the cubic ones in second order, which cancel much of the quartic term where stiff bonds swing.", "Resonances, which the three-phonon rates already count, are subtracted from the four-phonon ones, and a rate that then falls below zero is set to zero.", "The direction of the lowest principal value lies 25° from the normal to a and b.", "The conductivity would be 31% higher without four-phonon scattering, and 4% lower in the relaxation-time approximation.", "Our own correction for the longest sound waves, which phono3py's mesh samples poorly, gives 5% of the conductivity.", "The grains' walls are taken to scatter every phonon. The conductivity in grains includes 0.32 W/(m K) of tunnelling, which was calculated again with the walls' scattering added to the modes' widths. The values by axis within one grain include tunnelling.", "Tunnelling isn't calculated again for the mean values without four-phonon scattering and with one isotope of each element, but is held at 0.32 W/(m K).", "By the fitted force constants, the lowest optical mode at Γ is 49 cm⁻¹, moving the atoms mostly along b, with 73% of its kinetic energy on Ag and 14% on O; and the lowest mode of the waves that double the cell, at q = (1, 0, 1/2), is 22 cm⁻¹, moving the atoms mostly along b, with 72% of its kinetic energy on Ag and 24% on O (20% on O3). Under 40 cm⁻¹ the fit can be off by tens of cm⁻¹, and can hide a weak instability. A mode can be low because its atoms are heavy, so these shares needn't show which atom is held most loosely.", "At 300 K its phonons are strongly damped. Heat then also shifts their frequencies, which is left out, and can change the value by a third or more.", "A separate calculation of its harmonic spectrum, by frozen waves, found no imaginary mode at its own wavevectors."]}, "run_times": {"this_property": ["Drawing of randomly displaced supercells: 2 s on 4 vCPUs (AMD EPYC).", "r²SCAN single point, 80 runs: from 6 s (48 atoms, 12 k-points) to 27 s (60 atoms, 3×3×3 k-mesh) on 16 vCPUs (AMD EPYC), summing to 15 min.", "r²SCAN single point, 42 runs: from 14 s (36 atoms, 2×2×2 k-mesh) to 29 s (36 atoms, 16 k-points) on 4 vCPUs (AMD EPYC), summing to 15 min.", "r²SCAN DFPT permittivity and Born charges with their ground state (12 atoms, 96 k-points, further k-points of its own for the field's response): 29 s on 16 vCPUs (AMD EPYC).", "phono3py and our own script, phonon Boltzmann transport with three-phonon scattering and randomly sampled four-phonon processes, after a fit of force constants to given forces (12 atoms, 630 three-phonon q-points): 10 min on 16 vCPUs (AMD EPYC).", "Together these used 7.9 vCPU-hours."]}}